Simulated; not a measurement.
{"formula": "Ba2In3Bi4", "space_group": "Cmce", "property": "relaxed structure and formation energy", "method": {"name": "r²SCAN+rVV10", "program": "dft"}, "notes": ["The values with spin–orbit coupling rest on a further run, with no atom moved. All the others leave it out.", "The hull is built from a list of measured and predicted phases of these elements, in the same method. Most of those were relaxed by a learned potential and then loosely by DFT, which in a few left the potential's cell as it was.", "Without spin–orbit coupling, which lowers free atoms of Tl, Pb, Bi and Po, the cohesive energy is too high.", "The states at the Fermi level are averaged over about 0.1 eV.", "A label such as In1 counts that element's sites, in the structure's order.", "The formation energy is relative to bcc Ba, fcc In and rhombohedral Bi.", "Our list of phases has no other structure of this formula, so none was compared."], "structure": {"cell": {"a": 7.387, "b": 17.574, "c": 9.24}, "sites": [["Ba", "8f", 0, 0.1153, 0.4247], ["In", "4a", 0, 0, 0], ["In", "8e", 0.25, 0.2808, 0.25], ["Bi", "8e", 0.25, 0.4524, 0.25], ["Bi", "8f", 0, 0.1857, 0.05]], "relaxed_in": "r²SCAN+rVV10", "before_relaxation": {"source": "a calculated one from the Alexandria database", "space_group": "Cmce", "cell": {"a": 7.307, "b": 18.065, "c": 9.468}, "sites": [["Ba", "8f", 0, 0.1164, 0.4235], ["In", "4a", 0, 0, 0], ["In", "8e", 0.25, 0.2788, 0.25], ["Bi", "8e", 0.25, 0.4499, 0.25], ["Bi", "8f", 0, 0.1828, 0.0462]]}}, "values": {"formation_energy_eV_per_atom": -0.561, "energy_above_hull_meV_per_atom": 24, "cohesive_energy_eV_per_atom": 3.07, "band_gap_eV": 0.0, "states_at_fermi_level_per_eV_per_atom": 0.43, "unenhanced_sommerfeld_coefficient_mJ_per_K2_per_mol_of_atoms": 1.02, "density_g_per_cm3": 8.06, "volume_Å3_per_atom": 33.32, "magnetic_order": "none", "formation_energy_with_spin_orbit_eV_per_atom": -0.558, "band_gap_with_spin_orbit_eV": 0.0, "states_at_fermi_level_with_spin_orbit_per_eV_per_atom": 0.46, "dimensions_of_bonding": 3, "is_polar": false, "nearest_neighbours_Å": {"In–Bi": 3.02, "Ba–Bi": 3.68}, "neighbours": {"Ba": "8 Bi at 3.68 to 3.90 Å, 6 In (2 at 3.80, 2 at 3.97 and 2 at 4.27 Å) and 1 Ba at 4.29 Å", "In1": "6 Bi (4 at 3.07 and 2 at 3.30 Å) [octahedron, angles 74 to 106°]", "In2": "5 Bi (1 at 3.02, 2 at 3.10 and 2 at 3.38 Å), 2 In at 3.69 Å and 4 Ba (2 at 3.80 and 2 at 3.97 Å)", "Bi1": "3 In (1 at 3.02 and 2 at 3.07 Å), 2 Bi at 3.69 Å and 4 Ba (2 at 3.72 and 2 at 3.77 Å)", "Bi2": "5 In (2 at 3.10, 1 at 3.30 and 2 at 3.38 Å) and 4 Ba (2 at 3.68 and 2 at 3.90 Å)"}, "lowest_mixture_of_other_formulas": [{"formula": "BaIn2Bi2", "space_group": "P2_1/m", "share_of_atoms": 0.833, "formation_energy_eV_per_atom": -0.538, "structure_is_by_analogy": true}, {"formula": "BaBi2", "space_group": "P2_1/m", "share_of_atoms": 0.167, "formation_energy_eV_per_atom": -0.817, "structure_is_by_analogy": true}], "energy_above_that_mixture_meV_per_atom": 24}, "notes_on_the_results": {"notes": ["DFT reaches this structure both by itself and after a learned potential has taken the relaxation's first steps. No distortion of lower symmetry was looked for, except any that an order of spins or orbitals brings, so the crystal may be unstable against one.", "The relaxed crystal is itself among the listed phases, one from Alexandria.", "No moments survive from a start with parallel spins."], "on_the_method": {"known_error": "On compounds with a large volume per atom in our tests, it missed measured formation enthalpies by 0.06 eV per atom and volumes by 1.7% on average. Its competing phases and elements may have used any of our builds. Put on one zero, their energies agreed within 0.13 meV per atom in nine of ten, but about one magnetic run in fifty ended in another state."}}, "run_times": {"relaxation_and_ground_state": ["The learned potential PET-MAD, first guess at the structure, which DFT may not use (18 atoms): 12 s on 4 vCPUs (Intel Xeon).", "r²SCAN+rVV10 single point, 5 runs (18 atoms): from 10 s (24 k-points, spin-polarised) to 26 s (160 k-points) on 16 vCPUs, summing to 84 s.", "r²SCAN+rVV10 relaxation, 3 runs (18 atoms): from 14 s (60 k-points, 5 steps) to 40 s (160 k-points, 6 steps) on 16 vCPUs, summing to 69 s.", "r²SCAN+rVV10 single point with band energies (18 atoms, 96 k-points, bands at 84 k-points): 48 s on 16 vCPUs (Intel Xeon).", "r²SCAN+rVV10 single point with density of states (18 atoms, 36 k-points, 288-point k-mesh for the density of states): 29 s on 16 vCPUs (Intel Xeon).", "r²SCAN+rVV10+SOC single point with density of states (18 atoms, 36 k-points, 288-point k-mesh for the density of states): 2.4 min on 16 vCPUs (Intel Xeon).", "Together these used 1.7 vCPU-hours."]}}